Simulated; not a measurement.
{"formula": "CaLa3Pt3", "space_group": "R-3", "property": "plasma frequency and Fermi velocity", "method": {"name": "r²SCAN", "program": "The DFT code and BoltzTraP2 26.3.1", "known_error": "In our tests on 28 metals, its plasma frequencies missed the measured ones by 13% in the median and were mostly too high, most of all in the magnets Fe and FeSn, at 1.7 and 2.6 times the measured."}, "notes": ["BoltzTraP2 interpolated the bands from 2314 irreducible k-points. The sums over the Fermi surface are at 300 K, without spin–orbit coupling. The plasma frequency is Drude's, unscreened. All electrons are taken to have one mean free path λ, which isn't calculated. Correlations that make electrons heavier are left out."], "structure": {"cell": {"a": 8.94, "c": 17.35}, "sites": [["Ca", "6c", 0, 0, 0.1741], ["La", "18f", 0.0172, 0.2882, 0.5979], ["Pt", "18f", 0.0085, 0.3779, 0.432]], "relaxed_in": "r²SCAN", "starting_structure": "a calculated one from the Alexandria database"}, "values": {"plasma_frequency_eV": 1.93, "rms_fermi_velocity_1e5_m_per_s": 2.49, "resistivity_times_mean_free_path_1e-16_ohm_m2": 36.2, "lowest_plasma_frequency_eV": 1.88, "highest_plasma_frequency_eV": 2.04, "resistivity_times_mean_free_path_along_best_axis_1e-16_ohm_m2": 34.0, "resistivity_times_mean_free_path_along_worst_axis_1e-16_ohm_m2": 37.4}, "ground_state": {"method": "r²SCAN", "program": "dft", "energy_above_hull_meV_per_atom": 41, "magnetic_order": "none"}, "notes_on_the_results": {"notes": ["The plasma frequency is 1.88 eV in the ab plane and 2.04 along c, with a root mean square of 1.93. On their own k-mesh, these sums have 0.66 states per eV and atom at the Fermi level.", "The resistivity times λ is 37.4 × 10⁻¹⁶ Ω m² in the ab plane and 34.0 along c, with a harmonic mean of 36.2."]}, "run_times": {"this_property": ["r²SCAN single point with band energies, 11 runs (14 atoms, 5×5×5 k-mesh): from 10 s (bands at 40 k-points) to 97 s (bands at 772 k-points) on 16 vCPUs, summing to 7.8 min.", "BoltzTraP2, band interpolation and Boltzmann transport, 5 runs (14 atoms, 10 bands): from 4 s (40 irreducible k-points) to 28 s (2,314 irreducible k-points) on 4 vCPUs (AMD EPYC), summing to 45 s.", "Together these used 2.1 vCPU-hours."]}}